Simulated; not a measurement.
{"formula": "MnRh3", "space_group": "Cmmm", "property": "Bader charges", "method": {"name": "r²SCAN, with Bader's analysis of the density", "program": "our DFT code", "known_error": "In our tests on over 100 crystals, our DFT code's and VASP's mean charges of an element differed by 0.01 e in the median, and by about 0.3 e at most, in perchlorates, where our DFT code's match a calculation with all the electrons."}, "notes": ["Sites are numbered by element in the order of the structure's list, and are given only where an element's atoms differ by 0.05 e or more.", "A Bader charge is not an oxidation state: in a salt it's usually smaller, and in an alloy it also counts how the atoms share the space.", "Our own script averages the atoms' charges, and gives any maximum of the density on a bond between two like atoms of a non-metal or metalloid to those atoms.", "Electrons between the atoms, as in an electride, count as an atom's unless the density has a maximum there.", "The remaining notes are on the crystal's structure and ground state.", "A non-collinear magnetic order, of which none was calculated, may be lower.", "r²SCAN can give a metal moments that are too large, or that the real one lacks, and can choose the wrong order."], "caution": "The crystal's structure or ground state is in some doubt; see the notes after the results.", "structure": {"cell": {"a": 5.386, "b": 7.529, "c": 2.712}, "sites": [["Mn", "2a", 0, 0, 0], ["Rh", "2b", 0.5, 0, 0], ["Rh", "4f", 0.25, 0.25, 0.5]], "relaxed_in": "r²SCAN", "starting_structure": "a calculated one from the Alexandria database"}, "values": {"mean_charges_e": {"Mn": 0.84, "Rh": -0.28}, "charges_of_unlike_sites_e": {"Rh1": -0.17, "Rh2": -0.34}, "mean_basin_volumes_Å3": {"Mn": 10.2, "Rh": 14.9}}, "ground_state": {"method": "r²SCAN", "program": "our DFT code", "energy_above_hull_meV_per_atom": 2, "magnetic_order": "antiferromagnetic"}, "notes_on_the_results": {"notes": ["The remaining notes are on the crystal's structure and ground state.", "In its magnetic order, a distortion shifts atoms by up to 0.03 Å, which is averaged out in the structure that is given."]}, "run_times": {"this_property": ["Our DFT code, r²SCAN single point with Bader charges (16 atoms, 540 k-points, spin-polarised): 54 s on 16 vCPUs (Intel Xeon)."]}}